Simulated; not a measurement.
{"formula": "Nb5Ru6Sn", "space_group": "Immm", "property": "optical response and colour of a metal", "method": {"name": "r²SCAN", "program": "dft", "known_error": "In our tests on 21 metals, its reflectance near 633 nm missed the measured one by 4 percentage points in the median, but by 19 to 28 in copper, TiN and AuAl₂, and in an earlier test by 38 in VN."}, "notes": ["The spectrum is that of independent particles, without local fields or spin–orbit coupling. The free electrons' damping isn't calculated, but taken as 0.1 eV. The transitions between bands are smeared by 0.1 eV, and their lifetimes, which would smooth peaks and dips, are left out.", "A reflectance is a flat surface's at normal incidence, and the colour is that of its mirror reflection in daylight. They and ε are means over polarisations. The film is free-standing and has that mean ε, and the sunlight is AM1.5G. The sphere is far smaller than the wavelength, and a value for a range is a mean over photon energy.", "The lowest plasmon is taken as the first energy at which ε₁ rises through zero with an ε₂ under 2, or under 5 if that zero is sharp. The strongest peak of energy loss can lie far higher. Over 8 eV ε₁ often grazes zero, so the plasmon can be many eV wide, and another zero could have counted. Its energy hasn't been tested against measurement."], "structure": {"cell": {"a": 4.354, "b": 6.772, "c": 12.904}, "sites": [["Nb", "2a", 0, 0, 0], ["Nb", "4i", 0, 0, 0.3255], ["Nb", "4j", 0.5, 0, 0.1478], ["Ru", "4h", 0, 0.2294, 0.5], ["Ru", "8l", 0, 0.2613, 0.1707], ["Sn", "2d", 0.5, 0, 0.5]], "relaxed_in": "r²SCAN", "starting_structure": "a calculated one from the Alexandria database"}, "values": {"unscreened_plasma_energy_of_free_electrons_eV": 3.15, "least_unscreened_plasma_energy_over_polarisations_eV": 2.44, "polarisation_of_plasmon_and_onset": "along b", "lowest_plasmon_eV": 15.37, "interband_onset_eV": null, "reflectance_percent": {"450 nm": 59, "550 nm": 59, "633 nm": 59, "650 nm": 59}, "permittivity_at_633_nm": {"ε1": 11, "ε2": 34}, "interband_ε2": {"0.5 eV": 53, "0.75 eV": 38, "1 eV": 38, "1.25 eV": 42, "1.5 eV": 37, "2 eV": 33, "3 eV": 31, "5 eV": 14}, "colour_CIELAB": {"L*": 81, "a*": 0, "b*": -1, "C*": 1}, "sunlight_absorbed_by_an_opaque_piece_percent": 40, "daylight_through_a_10_nm_film_percent": 12, "width_of_hyperbolic_range_eV": 0.0, "absorption_of_a_small_sphere_in_water_um2_per_um3": {"400 to 700 nm": 7.3, "700 to 1350 nm": 2.9}, "mean_interband_ε2_from_800_to_2500_nm": 40}, "ground_state": {"method": "r²SCAN", "program": "dft", "energy_above_hull_meV_per_atom": 48, "magnetic_order": "none"}, "notes_on_the_results": {"notes": ["The free electrons' plasma energy is 3.15 eV (3.3 along a, 3.6 along b and 2.4 along c). The plasmon is given for light polarised along b, where the crystal conducts best. That polarisation's ε₁ first rises through zero at 0.76 eV, but with an ε₂ of 34 that is too damped to count as a plasmon. The lowest zero that is sharp, or has little loss, is the plasmon at 15.37 eV.", "For light polarised along b, the ε₂ of the transitions between bands is already over 1 at 0.3 eV, the lowest energy that is looked at, so no onset is given. A clear window, in which it stays under 1 just above the plasmon, is looked for only where the plasmon lies under 5 eV.", "At 633 nm, depending on the polarisation, it reflects 60% along a, 55% along b and 60% along c, a contrast of 5 points.", "The absorption of a small sphere of it in water has no strong, clear peak between 0.5 and 5 eV, but rises to 34 μm² per μm³ by 5 eV. The sphere's plasmon needs ε₁ near −3.5 and a small ε₂.", "From 2.89 eV to 3.45 eV, ε₁ is negative for one polarisation and positive for another, and that is the widest of several such stretches. But to count as hyperbolic it has to be larger in size than ε₂ in both, and no such range is 0.05 eV wide. Within that stretch it comes nearest at 3.01 eV, where ε is −0.50 + 29i along a, 2.9 + 31i along b and −3.0 + 31i along c."]}, "run_times": {"this_property": ["r²SCAN single point with independent-particle optics (12 atoms, 320 k-points, 160-point k-mesh for the optics, 203 bands, k·p interpolation between the k-points): 2.8 min on 4 vCPUs (AMD EPYC)."]}}